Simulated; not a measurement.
{"fragment": "CH2CC", "formula": "C3H2", "face": "Mo(110)", "about": "Part of a network of reactions for the thermal atomic layer deposition of Mo on itself. The slab was cut from the crystal at rev-vdW-DF2's lattice (a = 3.149 Å), and is 6.7 Å thick, with its lowest 50% of atoms held. In rev-vdW-DF2's tests of this slab with Cl, CO and an adatom, a finer k-mesh than the energies' moved an energy of adsorption by up to 0.03 eV (1.5%), a wider cell (where the site was the same) by 0.02 eV (0.8%), and more held layers by 0.02 eV (0.9%), where the percentages are of those energies' mean size. ", "method": "Plane-wave PAW DFT. rev-vdW-DF2 made the structures and vibrations, from starts that learned potentials proposed, and r²SCAN+rVV10, optB88-vdW and RPBE are single points on those structures. optB88-vdW is close kin to rev-vdW-DF2, so their agreement shows little, and RPBE has no dispersion, so it binds large fragments too weakly. A star marks what is adsorbed. Each fragment is alone in its cell on a clean face, where a film that grows is crowded and rough. Energies are electronic, with no zero-point energy unless they say so. The slab is Mo64, with its lowest 32 atoms held, in a cell of 1.12 nm² by 22.5 Å, with a dipole correction. Its k-mesh is 2×2 shifted for structures and 3×3 for energies, which are extrapolated from a Gaussian smearing of 0.2 eV. Each energy had a search for lower electronic states. rev-vdW-DF2's also tested for a magnet, and the other methods have spin only where it found one. Free molecules and solids were relaxed in rev-vdW-DF2 too, in cells and meshes of their own, and each method has one cutoff for them and the slab. Atoms count as bonded within 1.22 times the sum of their covalent radii plus 0.1 Å, and hollows of different stacking aren't told apart. Wavenumbers are with the slab held still, so by the reduced mass the stretch of a bond to one of its atoms is too low, by up to about half where that atom is much the lighter.", "search": "The learned potential PET-MAD relaxed 48 starts, which were made by docking it at random sites. It then tried 32 changes to the lowest. Another learned potential relaxed 96 more starts. DFT relaxed 4 of the proposed structures.", "known_errors": ["Against 9 binding energies of H, O and small molecules on Ru, Rh and Ir, derived from measurements, the mean absolute error was 0.33 eV (29% of the mean size) in rev-vdW-DF2, 0.49 (43%) in r²SCAN+rVV10, 0.33 (29%) in optB88-vdW and 0.29 (25%) in RPBE. In rev-vdW-DF2, all of them were too strong. RPBE's error is mostly that of NH₃ and two alkanes, which it binds too weakly or not at all. In rev-vdW-DF2, 7 differences between them of over 0.2 eV (0.61 on average) were 25% off, and 100% had the right sign. So rev-vdW-DF2 missed our pass mark (0.2 eV and 25%, with differences under 50% off and 85% right in sign). Trends between faces are barely tested. No measured case had a halogen, a precursor or a large ligand, or was on Mo or a compound.", "A random 75 early fragments were searched again, about three times as hard and from another seed. In rev-vdW-DF2 that found a state over 0.1 eV lower (3% of a mean formation energy) in 6 of them, by at most 0.8 eV. The larger ones among them had had about 50 to 65 starts on PET-MAD, where later ones have 112."], "formation_energy_eV": {"reaction": "3 CH4(g) → CH2CC* + 5 H2(g)", "rev-vdW-DF2": 2.33, "r²SCAN+rVV10": 2.62, "optB88-vdW": 2.4, "RPBE": 3.28, "range": "0.95 eV, 36% of their mean size (0.29 eV without RPBE)", "signs": "agree"}, "in_rev-vdW-DF2": {"bonded": "C to 3 Mo (×2); C to 1 Mo", "bonds_to_the_slab_Å": {"C1–Mo(s)": [2.03, 2.2, 2.2], "C2–Mo(s)": [2.2, 2.33, 2.33], "C3–Mo(s)": [2.28]}, "own_bonds_Å": {"C1–C2": 1.38, "C2–C3": 1.43, "C3–H4": 1.09, "C3–H5": 1.09}, "bader_charge_e": -1.36, "bader_charges_e": {"C1": -0.72, "C2": -0.54, "C3": -0.16, "H4": 0.04, "H5": 0.04}, "work_function_eV": {"clean": 4.84, "with_it": 4.76}, "d_band_centre_of_the_bonded_atoms_when_clean_eV": -0.21, "largest_move_of_a_slab_atom_Å": 0.14, "wavenumbers_cm-1": "148 196 281 356 368 418 569 596 801 898 978 1383 1453 2995 3070", "poses_and_their_eV_above_it_on_the_structures_mesh": [["C to 3 Mo (×2); C to 1 Mo", 0.0], ["C to 3 Mo; C to 2 Mo (×2)", 0.1], ["C to 3 Mo (×2); C to 2 Mo", 0.15], ["C to 3 Mo (×2); C to 2 Mo", 0.19]], "structure_Å": "C1 0.00 0.00 1.36; C2 1.11 -0.79 1.58; C3 2.10 -1.48 2.34; H4 2.85 -0.88 2.87; H5 1.80 -2.39 2.87; Mo(s) -0.36 -1.72 0.02; Mo(s) -1.31 0.93 0.12; Mo(s) 1.50 0.91 0.02; Mo(s) 2.44 -1.73 0.10"}, "run_times": ["a search for a fragment's poses with the learned potential PET-MAD (69 atoms): 118 s on 16 vCPUs (AMD EPYC).", "relaxations with a learned potential, and not DFT (69 atoms): 11 s on one shared H100.", "rev-vdW-DF2 relaxation of a slab, 5 runs (64 to 69 atoms): 29 to 115 s each on 16 vCPUs (AMD EPYC).", "rev-vdW-DF2 single point on a slab, with a search for lower electronic states, 3 runs (64 to 69 atoms): 19 to 242 s each on 16 vCPUs (AMD EPYC).", "r²SCAN+rVV10 single point on a slab, with a search for lower electronic states, 2 runs (64 to 69 atoms): 120 to 123 s each on 16 vCPUs (AMD EPYC).", "optB88-vdW single point on a slab, with a search for lower electronic states, 2 runs (64 to 69 atoms): 37 to 54 s each on 16 vCPUs (AMD EPYC).", "RPBE single point on a slab, with a search for lower electronic states, 2 runs (64 to 69 atoms): 32 s each on 16 vCPUs (AMD EPYC).", "rev-vdW-DF2 force constants of an adsorbate by finite differences in the DFT code (69 atoms): 461 s on 16 vCPUs (AMD EPYC)."]}